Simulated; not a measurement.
{"formula": "LiNpAsO", "space_group": "P4/nmm", "property": "magnetic ground state among collinear orders", "method": {"name": "r²SCAN", "program": "dft", "known_error": "On compounds of Ce, Yb and the actinides in our tests, it told rightly whether a magnet has a net moment or is an antiferromagnet in 29 of 41, and gave moments to 30 of 43 that have no magnetic order."}, "notes": ["The moments are spins alone, and a site's is that within a sphere whose radius is about 0.4 of its atom's shortest bond.", "The values with spin–orbit coupling rest on a further run, with no atom moved and the spins started along c. All the others leave it out. A small change in an actinide's spin doesn't show that the coupling matters little.", "The polarisation is averaged over about 0.1 eV.", "A partly filled 5f shell has several states in r²SCAN, and a calculation can end in one that is up to 0.1 eV per atom above the lowest, with another gap and another ranking of the magnetic orders. In our tests, r²SCAN's volumes for metals with moments on uranium, plutonium or americium ran from 6% too small to 15% too large.", "The moments on neptunium are the spins alone, without the orbital moment, which opposes the spin and is usually as large or larger. The real moments on neptunium, and their order, may be quite different, and in many such metals they vanish.", "r²SCAN can give a metal moments that are too large, or that the real one lacks, and can choose the wrong order."], "caution": "Some of these results are doubtful; see the notes after them.", "values": {"magnetic_order": "ferromagnetic", "kind_of_order_is_decided_in_this_method": false, "net_moment_μB_per_formula_unit": 3.01, "magnetisation_T": 0.53, "site_moments_μB": {"Np": 2.8, "As": -0.13, "O": -0.05}, "spin_polarisation_at_fermi_level_percent": 47, "with_spin_orbit": {"sizes_of_spin_moments_μB": {"Np": 2.65}, "net_spin_moment_μB_per_formula_unit": 2.88}, "without_it_on_the_same_k_points": {"sizes_of_spin_moments_μB": {"Np": 2.8}, "net_spin_moment_μB_per_formula_unit": 3.02}, "list_of_orders_from_another_structure_or_filling": [{"order": "spins opposed in half of the Np–Np pairs at 3.72 Å, half at 3.88 Å and half at 6.88 Å", "energy_meV_per_magnetic_atom": -230}, {"order": "spins opposed in 1/4 of the Np–Np pairs at 3.72 Å, half at 3.88 Å and 1/4 at 6.88 Å", "energy_meV_per_magnetic_atom": -227}, {"order": "parallel spins", "energy_meV_per_magnetic_atom": 0}, {"order": "spins opposed in none of the Np–Np pairs at 3.72 Å, none at 3.88 Å and all at 6.88 Å", "energy_meV_per_magnetic_atom": 2.5}, {"order": "spins opposed in all of the Np–Np pairs at 3.72 Å, none at 3.88 Å and all at 6.88 Å", "energy_meV_per_magnetic_atom": 84}]}, "structure": {"origin_choice": 2, "cell": {"a": 3.862, "c": 8.914}, "sites": [["Li", "2a", 0.75, 0.25, 0], ["Np", "2c", 0.25, 0.25, 0.3554], ["As", "2c", 0.25, 0.25, 0.8086], ["O", "2b", 0.75, 0.25, 0.5]], "relaxed_in": "r²SCAN", "starting_structure": "a calculated one from the Alexandria database"}, "ground_state": {"method": "r²SCAN", "program": "dft", "energy_above_hull_meV_per_atom": 0}, "notes_on_the_results": {"notes": ["By their coarse meshes of k-points, the list's energies can be several meV off.", "The magnetic order is undecided, since an order that lay near or below parallel spins in rougher runs has no final run on this structure. The values are for the lowest that has one.", "This is the lowest state found from eight collinear starts. The list's distances and energies, per Np, are from rougher runs with fewer k-points, on the structure to which parallel spins first relaxed. With the two compared states relaxed and with the full k-points, the best other state lies 30 meV per Np higher. The list leaves out further states, from +84 up.", "Parallel spins gain 268 meV per Np by a distortion that changes the crystal's symmetry, to which an opposed order led. Much of that gain may come from another filling of the f orbitals, and not from the atoms' moves.", "A distortion to a lower symmetry strains the crystal by up to 0.4% and shifts atoms by up to 0.01 Å, which is averaged out in the structure that is given.", "Another order, which lay 2.5 meV per Np above parallel spins in the rougher runs, has no final run on this state's structure. So their lead may be smaller.", "The list is from before parallel spins gained 268 meV per Np, so its differences hold much of that gain, and aren't couplings of the spins.", "It isn't a half-metal: the minority spin has a gap of 0.83 eV, but the Fermi level lies 0.13 eV below it. DFT can miss strong correlation in the 5f bands of neptunium, so the real states at the Fermi level may be quite different.", "The ground state's bands, in r²SCAN, touch or overlap only slightly, and that functional can close a real gap.", "Spin–orbit coupling takes the ground state's density of states at the Fermi level from 0.06 to 0.08 per eV per atom."]}}